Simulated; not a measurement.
{"formula": "InHfSbO6", "space_group": "P-31c", "property": "Bader charges", "method": {"name": "r²SCAN, with Bader's analysis of the density", "program": "our DFT code", "known_error": "In our tests on over 100 crystals, our DFT code's and VASP's mean charges of an element differed by 0.01 e in the median, and by about 0.3 e at most, in perchlorates, where our DFT code's match a calculation with all the electrons."}, "notes": ["A Bader charge is not an oxidation state: in a salt it's usually smaller, and in an alloy it also counts how the atoms share the space.", "Our own script averages the atoms' charges, and gives any maximum of the density on a bond between two like atoms of a non-metal or metalloid to those atoms.", "The values leave out spin–orbit coupling.", "The remaining notes are on the crystal's structure and ground state.", "The gap in r²SCAN is typically 20 to 30% too narrow, by our tests."], "structure": {"cell": {"a": 5.314, "c": 9.111}, "sites": [["In", "2b", 0, 0, 0], ["Hf", "2c", "1/3", "2/3", 0.25], ["Sb", "2d", "2/3", "1/3", 0.25], ["O", "12i", 0.0134, 0.3552, 0.6325]], "relaxed_in": "r²SCAN", "starting_structure": "a calculated one from the Alexandria database"}, "values": {"mean_charges_e": {"In": 2.06, "Hf": 2.72, "Sb": 3.06, "O": -1.31}, "mean_basin_volumes_Å3": {"In": 12.1, "Hf": 9.9, "Sb": 8.9, "O": 13.4}}, "ground_state": {"method": "r²SCAN", "program": "our DFT code", "energy_above_hull_meV_per_atom": 107, "magnetic_order": "none"}, "run_times": {"this_property": ["Our DFT code, r²SCAN single point with Bader charges (18 atoms, 196 k-points): 19 s on 4 vCPUs (AMD EPYC)."]}}